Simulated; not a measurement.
{"property": "capture of carriers at a defect's level", "host": "zinc-blende GaAs", "formula": "GaAs", "space_group": "F-43m", "defect": "Ga on a site of As next to an interstitial Li", "symbol": "Ga_As–Li_i", "level": "(0/-1)", "series": ["Capture at the levels of Ga_As–Li_i in zinc-blende GaAs", "Capture at the (0/-1) level of Ga_As in zinc-blende GaAs, alone and with a neighbouring defect", "Capture at the (0/-1) level of Li_i in zinc-blende GaAs, alone and with a neighbouring defect"], "method": "Every value is calculated by DFT, and not measured, in our plane-wave PAW DFT code. Each is under its method's name: the screened hybrid HSE06; DD-r²SCAN, which is r²SCAN with a share of 1/ε∞ = 0.086 of unscreened exact exchange; the middle-range hybrid HISS; or plain r²SCAN, whose gap is too narrow. The cell has 216 sites, on r²SCAN's lattice, with one mean-value k-point and smooth cutoffs centred on 300 eV (HSE06 and HISS) and 360 eV (DD-r²SCAN and r²SCAN). The defect's runs and the band edges take large frozen cores for As. Each charge's start came from a search of many sites, shapes and spins in r²SCAN and HSE06, on an earlier build. HSE06 relaxed those starts. To find two states that a downhill path joins, one charge's structure is then given the other charge and relaxed. Each method relaxed both states at those spins, and followed each along the line through the minima, with closed shells kept unpolarised. Lower electronic states were searched for at both minima's structures, and not at the other points. The points take a looser SCF tolerance than the default, which moved a test's energy by under 0.2 meV. Where the carrier leaves its orbital on the defect, the difference of the two curves is extended as a straight line. Levels have Kumagai and Oba's correction (Phys. Rev. B 89, 195205), and count from that method's own band edges. The ions beyond the cell are added, as a second vibration that a point charge displaces, to the relaxation energies, Huang–Rhys factors, light, barriers and cross-sections. Cross-sections follow Alkauskas, Yan and Van de Walle (Phys. Rev. B 90, 075202), on each method's anharmonic curves. All take HSE06's electron–phonon coupling with the bands within 26 meV of the edge, uncorrected for the cell's charge, and a point charge's Sommerfeld factor at HSE06's harmonic mean mass. That analysis is by our own code. There is no spin–orbit coupling, dispersion term, vibrational entropy or narrowing of the gap by vibrations.", "lab_check": {"result": "This kind missed most of the marks that were set before it was compared with measurements. Only its levels passed. The figures are HSE06's, mostly for Si, Ge and GaN, and no gate oxide or silicon nitride was checked.", "levels": "Passed in HSE06 and DD-r²SCAN, and missed in the other two. 55 of 57 were found, and missed by 0.13 eV on average (10% of the gap), and by up to 0.67. DD-r²SCAN's missed by 0.13, HISS's by 0.18 and r²SCAN's by 0.28. Differences within a host missed by 0.14 eV, which is 90% of their mean size, though those over 0.2 eV had the right sign in 93% of pairs. The only three in oxides (Ga₂O₃ and ZnO) were all about 0.4 eV too shallow (34 to 71% of their depth). HSE06's gaps of GaN and AlN are 8% too narrow, and the other hybrids' 5 to 16% too wide. Oxides' gaps may be further off.", "relaxation_energies": "Missed. 20 were too large by 0.17 eV on average (53% of the measured mean), as an offset and not a factor, and the other hybrids' were larger still. In GaN about 0.07 eV of that comes from how the measured ones are defined. Changes within a host were good to 28%, and those over 0.1 eV had the right sign in 96% of pairs. Ten phonon energies were 37% too low, largely as they leave out the ions beyond the cell.", "light": "Missed. All 16 energies were too low, by 0.45 eV on average (17%; DD-r²SCAN's missed by 12% and HISS's by 11%) and by up to 1.3 in ZnO, though changes over 0.2 eV within a host all had the right sign. Ten widths in GaN were within 11% on average, but their order was unreliable.", "cross_sections": "Missed badly. 30 of 44 got a value. The 16 that release under three times their relaxation energy were off by a median factor of 10, and by up to 10⁵. The other 14 were off by a median factor of about 6,000, and by up to 10¹⁰ or more, nearly all too low, as were all 7 at attractive centres.", "barriers": "Missed. The cross-sections' own had a value for only 11, which missed by 0.02 eV on average, or as much as their size. Of the 16 classical barriers on the curves, 8 were under 0.1 eV, and the rest were 0.12 to 2.3 eV. So a high barrier or a small cross-section here doesn't show that the real capture is slow."}, "known_error": "A random sample, of 69 levels of 25 defects, was repeated in HSE06 in a cell about twice as large, at one k-point. In gaps over 2 eV the levels moved by 0.3% of the gap on average, the relaxation energies by 1.5% of their mean and the barriers by 5% of theirs. In narrower gaps those were 1.3%, 7% and 27%, the last mostly in a few cases. Cross-sections typically moved under twofold, but at worst by over 10⁵ (in Ge). By the later, fuller set of those repeats, about one in nine distances between the minima, and one in seven Huang–Rhys factors, moved by 10% or more. Searching 26 crossings in all coordinates changed their barriers by about 20% of their mean, and lowered 5 by over 0.1 eV. In a small cell, VASP's HSE06 repeated 172 sums of the two relaxation energies to 0.3% of their mean in the wider gaps, and to 0.5% in the narrower. In one more it ended in another electronic state, and was 55% higher. A barrier that rests on an extended curve is rough. Searching 61 defects again, with three times the random moves, found a lower state at 7 of their 183 stable charges (4%).", "definitions": "Q is the mass-weighted distance along the straight line from the higher charge's minimum (x = 0) to the lower's (x = 1). A charge's relaxation energy is its energy at the other's structure above its own minimum. Its phonon energy is from the cell's curvature along Q about that minimum, and its Huang–Rhys factor counts the phonons in its relaxation. A barrier on the curves is the least classical energy at which the two states meet, with the carrier at its band's edge. Tunnelling or a crossing off the line can make a real activation energy far lower, and a repulsive centre's field adds to it. Marcus's is (released − λ)²/4λ, for the mean relaxation energy λ, where the two are within twofold. A capture is inverted if it releases more than the final charge's relaxation energy. Light's energies are vertical ones, between the level and that band's edge. They're given where they lie in the gap and both charges keep the carrier on the defect, and don't show that it glows. A width is at half height, for a Gaussian. It takes one vibration along the line for all those in the cell, and so is narrower than they would give wherever soft and stiff ones both take part. A cross-section is for direct capture by many phonons alone, into one final structure, and is the coefficient over √(3kT/m), with the density-of-states mass. It leaves out capture through excited or hydrogen-like states, other vibrations, Auger capture and light, so a real one can be far larger. The carrier is taken to be in its band, though many oxides trap holes by themselves. A host's atom between the sites, with an empty site beside it, has sometimes just swung aside by about 1 Å, with its bonds whole. A small v is a vacancy.", "notes_with_values_in_HSE06_unless_they_name_another_method": ["Some of these results are doubtful; see the notes after them."], "band_gap_eV": {"HSE06": 1.35, "DD-r²SCAN": 1.35, "HISS": 1.72, "r²SCAN": 0.96}, "level_above_valence_band_eV": {"HSE06": 0.42, "DD-r²SCAN": 0.42, "HISS": 0.54, "r²SCAN": 0.27}, "distance_between_the_minima_u½Å": {"HSE06": 2.36, "DD-r²SCAN": 2.17, "HISS": 2.32, "r²SCAN": 1.95}, "longest_move_of_an_atom_Å": {"HSE06": 0.12, "DD-r²SCAN": 0.11, "HISS": 0.14, "r²SCAN": 0.1}, "part_of_each_relaxation_energy_from_ions_beyond_the_cell_eV": 0.01, "states": [{"charge": 0, "net_spin_μB": 1, "structure_in_HSE06": "One Li lies between the sites, with 7 Ga at 2.49 to 2.97 Å and 3 As at 2.54 to 2.55 Å. One Ga lies on a 4-fold site of As, with 4 Ga at 2.37 to 2.56 Å and 1 Li at 2.49 Å. Those two atoms are 2.49 Å apart.", "relaxation_energy_eV": {"HSE06": 0.17, "DD-r²SCAN": 0.15, "HISS": 0.22, "r²SCAN": 0.11}, "phonon_energy_meV": {"HSE06": 15, "DD-r²SCAN": 16, "HISS": 18, "r²SCAN": 15}, "Huang_Rhys_factor": {"HSE06": 10.0, "DD-r²SCAN": 8.8, "HISS": 12.0, "r²SCAN": 6.7}}, {"charge": -1, "net_spin_μB": 0, "structure_in_HSE06": "One Li lies between the sites, with 7 Ga at 2.43 to 2.94 Å and 3 As at 2.56 Å. One Ga lies on a 4-fold site of As, with 4 Ga at 2.35 to 2.42 Å and 1 Li at 2.43 Å. Those two atoms are 2.43 Å apart.", "relaxation_energy_eV": {"HSE06": 0.21, "DD-r²SCAN": 0.2, "HISS": 0.3, "r²SCAN": 0.15}, "phonon_energy_meV": {"HSE06": 18, "DD-r²SCAN": 18, "HISS": 22, "r²SCAN": 17}, "Huang_Rhys_factor": {"HSE06": 12.0, "DD-r²SCAN": 10.0, "HISS": 13.0, "r²SCAN": 8.1}}], "electron_capture": {"reaction": "Ga_As–Li_i(0) + e⁻ → Ga_As–Li_i(-1)", "centre": "neutral", "energy_released_eV": {"HSE06": 0.93, "DD-r²SCAN": 0.92, "HISS": 1.18, "r²SCAN": 0.69}, "barrier_on_the_curves_eV": {"HSE06": 0.47, "DD-r²SCAN": 0.5, "HISS": 0.51, "r²SCAN": 0.33}, "Marcus's_barrier_eV": {"HSE06": 0.71, "DD-r²SCAN": 0.83, "HISS": 0.83, "r²SCAN": 0.62}, "emitted_light_eV": {"HSE06": 0.71, "DD-r²SCAN": 0.73, "HISS": 0.88, "r²SCAN": 0.54}, "its_width_at_0_K_eV": {"HSE06": 0.15, "DD-r²SCAN": 0.15, "HISS": 0.19, "r²SCAN": 0.13}, "absorbed_light_that_frees_the_carrier_eV": {"HSE06": 1.09, "DD-r²SCAN": 1.07, "HISS": 1.4, "r²SCAN": 0.8}, "doubts_on_the_cross_section": "In HSE06 the capture releases over three times its relaxation energy, where one vibration gives far too little, and other routes usually take over. The coupling along the line is very weak, as it is where symmetry forbids it, so other vibrations, or a band just past the edge, may carry the capture. The coupling is that of one of several orbitals of nearly the same energy, so the carrier's own may differ.", "direct_multiphonon_cross_section_at_300_K_cm²": {"HSE06": 1.8e-24, "DD-r²SCAN": "under 1e-24", "HISS": "under 1e-24", "r²SCAN": 1.1e-22}, "in_HSE06": {"coupling_eV_per_u½Å": 0.0003, "coupling_taken_at": "Ga_As–Li_i(-1)", "Sommerfeld_factor_at_300_K": 1.0, "coefficient_at_300_K_cm³_per_s": 8.4e-17, "cross_section_cm²": {"150 K": "under 1e-24", "450 K": 1e-22}}}, "hole_capture": {"reaction": "Ga_As–Li_i(-1) + h⁺ → Ga_As–Li_i(0)", "centre": "attractive", "energy_released_eV": {"HSE06": 0.42, "DD-r²SCAN": 0.42, "HISS": 0.54, "r²SCAN": 0.27}, "barrier_rests_on_an_extended_curve_in": "HSE06, DD-r²SCAN, HISS and r²SCAN", "barrier_on_the_curves_eV": {"HSE06": 0.15, "DD-r²SCAN": 0.21, "HISS": 0.23, "r²SCAN": 0.09}, "Marcus's_barrier_eV": {"HSE06": 0.07, "DD-r²SCAN": 0.09, "HISS": 0.07, "r²SCAN": 0.04}, "emitted_light_eV": {"HSE06": 0.26, "DD-r²SCAN": 0.28, "HISS": 0.32, "r²SCAN": 0.16}, "its_width_at_0_K_eV": {"HSE06": 0.11, "DD-r²SCAN": 0.11, "HISS": 0.13, "r²SCAN": 0.09}, "absorbed_light_that_frees_the_carrier_eV": {"HSE06": 0.64, "DD-r²SCAN": 0.62, "HISS": 0.83, "r²SCAN": 0.42}, "doubts_on_the_cross_section": "An attractive centre often captures much faster through its hydrogen-like states.", "direct_multiphonon_cross_section_at_300_K_cm²": {"HSE06": 7.6e-15, "DD-r²SCAN": 1.7e-15, "HISS": 9.5e-16, "r²SCAN": 3.9e-14}, "its_range_among_the_hybrids_in_decades": 0.9, "in_HSE06": {"coupling_eV_per_u½Å": 0.029, "coupling_taken_at": "Ga_As–Li_i(0)", "Sommerfeld_factor_at_300_K": 4.5, "coefficient_at_300_K_cm³_per_s": 1.2e-07, "cross_section_cm²": {"150 K": 1.7e-15, "450 K": 1.6e-14}, "its_activation_energy_near_300_K_eV": 0.06}}, "agreement_between_methods": {"the_level_lies": {"in the gap's lower half": "HSE06, DD-r²SCAN, HISS and r²SCAN"}, "the_lower_barrier_on_the_curves_is": {"the hole's": "HSE06, DD-r²SCAN, HISS and r²SCAN"}, "the_electron's_capture_is": {"inverted": "HSE06, DD-r²SCAN, HISS and r²SCAN"}, "the_hole's_capture_is": {"inverted": "HSE06, DD-r²SCAN, HISS and r²SCAN"}, "range_of_λ_among_the_hybrids_as_percent_of_its_mean": 43}, "atoms_in_HSE06": {"orbital_that_takes_the_carrier": "By Löwdin's projections at x = 0.5 and one k-point, which can make like atoms differ, it has 19% on Ga1 (mostly p), 14% on Ga5 (mostly p), 9% on Ga4 (mostly p), 6% on As4 (mostly p) and 6% on As5 (mostly p), and 15% on the half of the atoms that is furthest from the defect.", "bonds_and_near_distances_that_change_most_Å_from_0_to_-1": ["Ga5–Ga1 2.556 → 2.417", "Ga4–Ga1 2.489 → 2.417", "Ga5–Li1 2.810 → 2.745", "Li1–Ga1 2.489 → 2.432", "Ga5–As3 2.493 → 2.534", "As5–Ga9 2.470 → 2.431"], "columns": "atom | place at x = 0, in Å from the defect's middle | move to x = 1, in Å | moments at x = 0 and 1, in μB | Bader charges likewise", "nearest_atoms": ["Ga1 | 0.73 0.72 -0.71 | -0.05 0.00 -0.03 | 0.19 0.00 | -0.20 -0.19", "Li1 | -0.73 -0.72 0.71 | 0.00 0.02 -0.05 | 0.01 0.00 | 0.85 0.85", "Ga2 | 2.06 2.07 -2.12 | -0.01 -0.01 0.03 | 0.01 0.00 | 0.58 0.58", "Ga3 | 2.04 -0.76 0.70 | -0.02 0.05 -0.02 | 0.01 0.00 | 0.48 0.47", "Ga4 | -0.86 2.04 0.67 | 0.12 0.01 0.02 | 0.09 0.00 | 0.51 0.47", "As1 | 0.66 -2.23 2.21 | -0.01 0.01 -0.02 | 0.00 0.00 | -0.94 -0.94", "As2 | -2.27 0.66 2.21 | 0.02 0.02 -0.01 | 0.01 0.00 | -0.94 -0.94", "As3 | -2.26 -2.22 -0.67 | 0.01 0.00 -0.04 | 0.03 0.00 | -0.94 -0.94", "Ga5 | -0.86 -0.73 -2.10 | 0.12 0.02 0.02 | 0.15 0.00 | 0.54 0.47", "Ga6 | -0.80 -0.79 3.62 | -0.01 0.01 -0.02 | 0.00 0.00 | 0.77 0.77", "Ga7 | -0.79 -3.65 0.77 | -0.02 0.02 -0.02 | 0.00 0.00 | 0.78 0.77", "Ga8 | -3.69 -0.78 0.76 | 0.03 0.00 -0.01 | 0.00 0.00 | 0.78 0.77", "As4 | 0.60 3.45 2.12 | 0.00 0.05 0.05 | 0.06 0.00 | -0.79 -0.81", "As5 | 0.62 -2.15 -3.48 | -0.02 -0.05 -0.05 | 0.07 0.00 | -0.79 -0.81", "Ga9 | -0.79 -3.58 -4.91 | 0.00 -0.03 -0.03 | 0.02 0.00 | 0.81 0.81"]}, "curves_in_HSE06": {"columns": "x | Q in u½Å | the cell's energy in eV above its own minimum, of Ga_As–Li_i(0) | of Ga_As–Li_i(-1). Brackets mark a point that the curve leaves out, as one charge's electrons are changing their state there or before it, and a dash one that wasn't obtained.", "points": ["-4.19 | -9.90 | 2.567 | (4.122)", "-3.01 | -7.10 | 1.382 | 2.742", "-1.94 | -4.59 | 0.593 | 1.570", "-0.94 | -2.22 | 0.142 | 0.720", "0.00 | 0.00 | 0.000 | 0.200", "0.25 | 0.59 | 0.010 | 0.114", "0.50 | 1.18 | 0.039 | 0.051", "0.75 | 1.77 | 0.086 | 0.013", "1.00 | 2.36 | 0.151 | 0.000", "1.82 | 4.31 | (0.406) | 0.147", "2.65 | 6.26 | – | 0.613", "3.47 | 8.19 | – | 1.412", "4.31 | 10.17 | – | 2.611"]}, "host_crystal": {"primitive_cell_Å": ["2.8340 -2.8341 0.0000", "-2.8340 0.0000 -2.8340", "2.8340 2.8341 0.0000"], "supercell_matrix": [[3, 6, 3], [3, 0, 3], [3, 0, -3]], "nearest_image_Å": 17, "means_over_directions_in_r²SCAN": {"optical_permittivity": 11.67, "static_permittivity": 13.6, "mean_longitudinal_optical_phonon_meV": 36}, "masses_of_one_band_and_valley_in_HSE06": {"electron": {"density_of_states": 0.061, "harmonic_mean": 0.061}, "hole": {"density_of_states": 0.58, "harmonic_mean": 0.13}}}, "notes_on_the_results": {"notes_with_values_in_HSE06_unless_they_name_another_method": ["In this host bonds that should be equal can come out slightly unequal. "]}, "run_times": ["HSE06 relaxation and search for lower electronic states in our DFT code, 3 runs (217 atoms): 24 to 43 s each on one H100.", "HSE06 in our DFT code: both charges' relaxations, the points of both curves, and the searches for lower electronic states (217 atoms): 256 s on one H100.", "HSE06 relaxation of the perfect supercell, and band edges in the primitive cell, in our DFT code (216 atoms): 13 s on one H200.", "HSE06 electron–phonon couplings with the band edges in our DFT code (217 atoms): 197 s on one H100.", "DD-r²SCAN in our DFT code: both charges' relaxations, the points of both curves, and the searches for lower electronic states (217 atoms): 315 s on one H100.", "DD-r²SCAN relaxation of the perfect supercell, and band edges in the primitive cell, in our DFT code (216 atoms): 17 s on one H100.", "HISS in our DFT code: both charges' relaxations, the points of both curves, and the searches for lower electronic states (217 atoms): 309 s on one H100.", "HISS relaxation of the perfect supercell, and band edges in the primitive cell, in our DFT code (216 atoms): 24 s on one H100.", "r²SCAN in our DFT code: both charges' relaxations, the points of both curves, and the searches for lower electronic states (217 atoms): 2,042 s on 32 vCPUs (Intel Xeon 6975P-C).", "r²SCAN relaxation of the perfect supercell, and band edges in the primitive cell, in our DFT code (216 atoms): 34 s on 32 vCPUs (AMD EPYC)."]}